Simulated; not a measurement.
{"formula": "MgCO3", "space_group": "R-3c", "property": "point defect", "of": {"defect": "Tm on Mg's site"}, "method": {"name": "r²SCAN supercell at one k-point, searched from several starting structures in PBEsol, relaxed in VASP, given its energies by single points in our DFT code, corrected for its size, and set against HSE06's band edges, with the 4f electrons of Tm held in the core, as many as Tm³⁺ has", "program": "VASP 6.6.1 for the supercells' structures, with our DFT code for their energies, our DFT code for the band edges and the permittivity, and pydefect 0.10.1 for the correction", "known_error": "This sort of defect wasn't checked systematically, but donors' levels deeper than 0.1 eV were 0.4 eV from measured ones on average, and anion vacancies' 0.6 eV; any level at which the 4f shell of Tm gains or loses an electron is missing, and so is any charge that needs one; formation energies were 0.5 eV off for Schottky and Frenkel pairs, nearly all in halides, and a like calculation of neutral oxygen vacancies was 0.8 eV off. All those tests but the oxygen vacancies' had VASP's energies for the supercells, and not our DFT code's. The cells weren't relaxed again in our DFT code, which would usually change the energies only slightly. A capture's relaxation and emission peak are more sensitive to that."}, "notes": ["Charges from +1 to −1 were calculated, in a supercell of 110 atoms whose images lie 10.3 Å apart. There, at one mean-value k-point, away from Γ, VASP relaxed twelve defect structures with PBEsol, and then, with r²SCAN, the best at each charge that the defect held. A relaxation stops, often at its first step in the second functional, once it is predicted to gain under 4 meV more in the first or 8 meV in the second, and that gain is counted. One that runs out of steps may have up to 50 meV left. The size correction (after Kumagai and Oba) uses a static permittivity of 5.5 to 7.1 by axis.", "The 4f electrons of Tm are held in the core, so any band edge, level or trapping that they would bring is left out.", "The remaining notes are on the crystal's structure and ground state.", "The gap in r²SCAN is typically 20 to 30% too narrow, by our tests."], "caution": "The crystal's structure or ground state is in some doubt; see the notes after the results.", "structure": {"cell": {"a": 4.636, "c": 14.949}, "sites": [["Mg", "6b", 0, 0, 0], ["C", "6a", 0, 0, 0.25], ["O", "18e", 0.277, 0, 0.25]], "relaxed_in": "r²SCAN", "starting_structure": "a measured one from the Crystallography Open Database"}, "values": {"host_band_gap_eV": 7.16, "stable_charges": [1, 0, -1], "transition_levels": [{"charges": "+1/0", "above_valence_band_eV": 5.8, "below_conduction_band_eV": 1.36}, {"charges": "0/-1", "above_valence_band_eV": 6.01, "below_conduction_band_eV": 1.15}], "formation_energy_with_fermi_level_at_valence_band_top_eV": {"+1": -2.72, "0": 3.08, "-1": 9.09}, "formation_energy_with_fermi_level_in_mid_gap_eV": 0.86, "growth_for_these_energies": {"favours_the_defect": "most", "chemical_potentials_from_elements_at_0_K_eV": {"Tm": -6.63, "Mg": -4.04}, "in_equilibrium_with": ["elemental C", "solid Tm₂(CO₃)₃ (structure by analogy)", "solid Tm₂O₂(CO₃) (structure by analogy)"]}, "unpaired_electrons_outside_4f_shells": {"+1": 0, "0": 1, "-1": 0}, "capture_of_a_carrier": {"charge_before": 0, "captures": "hole", "zero_phonon_line_eV": 5.8, "relaxation_energy_eV": 2.45, "mean_phonon_energy_meV": 99, "huang_rhys_factor": null, "classical_barrier_to_nonradiative_capture_eV": null, "emission_peak_if_radiative_eV": 3.35, "emission_width_at_300_K_eV": 1.18}}, "ground_state": {"method": "r²SCAN", "program": "our DFT code", "energy_above_hull_meV_per_atom": 0, "magnetic_order": "none"}, "notes_on_the_results": {"notes": ["Aligned by the mean electrostatic potential, HSE06's valence-band top lies 0.94 eV below r²SCAN's, and its conduction-band bottom 0.44 eV above r²SCAN's, whose gap is 5.78 eV with the supercell's settings. Unless it is said below, a deep level stays put while those edges move, so its depth changes by that edge's shift.", "The formation energies and levels are from single points in our DFT code with r²SCAN, at the same k-point, on the structures that VASP relaxed: the perfect cell's and the defect's at charges of +1, 0 and −1. The elements' energies are our DFT code's too, as the chemical potentials are. The structures, the spins, the orbitals that decide which states count and the relaxation that follows a capture are VASP's. So are r²SCAN's own gap and band edges above, and the energy by which the perfect crystal traps a carrier, which therefore compares only roughly with the energies here. Our DFT code holds the 4f electrons of Tm in the core too, with an f projector that was set by agreement with VASP.", "At a charge of +1, it has 6 O at 2.22 Å, where Mg had 6 O at 2.10 Å. At a charge of 0, with one unpaired electron and 48% of the atoms' spin on one C, it has 6 O at 2.13 to 2.33 Å and 1 C at 2.58 Å, where Mg had 6 O at 2.10 Å, and lies 0.3 Å off the site. At a charge of −1, it has 6 O at 2.10 to 2.46 Å and 1 C at 2.30 Å, where Mg had 6 O at 2.10 Å, and lies 0.4 Å off the site.", "At a charge of 0 the defect can capture a hole from the valence-band top, which frees 5.80 eV. The atoms then move, by 4.0 amu^½ Å in mass-weighted distance, and give 2.45 eV to phonons, so the emission peaks at 3.35 eV. Of that relaxation, 0.39 eV is the correction for the cell's size, mostly for the ions' polarisation beyond it. The motion and its forces are only those within the cell. By the forces that set off that motion, the phonons' mean energy is 99 meV. That makes the band 1.16 eV wide at half its height in the cold, and 1.18 eV at 300 K. The classical barrier to capture and the Huang–Rhys factor are too sensitive to the small forces that were left on the initial structure to be given. Any error in HSE06's gap passes into these energies. Stiff modes rule the phonons' mean energy, so a Huang–Rhys factor made from it would be a lower bound. This isn't the light of a transition within Tm's own d or f shells, which wasn't calculated. The hole is taken from its band's edge, though by this method it first traps itself in this crystal, by 0.87 eV, which would lower the zero-phonon line by as much. In our tests in GaN, this method's emission peaks were 0.15 to 0.9 eV too low.", "O₂ is taken as no richer than at 1000 K and 1 bar, and all else is at 0 K. With the Fermi level less than 2.72 eV above the valence-band top its energy is below zero, so it would form until it had pushed the Fermi level back.", "By this method, the last electron at a charge of −1 is bound hardly more deeply, if at all, than one that traps itself in the perfect crystal, which gains 1.32 eV with its self-interaction avoided. So it may belong or pass to the host, and that charge may not be stable. The charge 0 is stable by only 0.11 eV, which is within this method's error, so it may not be stable at all. Only the nearest neighbours are listed, so longer bonds may be left out. HSE06 often makes so wide a gap too narrow, by a few tenths of an eV or, in the widest, by over 2 eV, so levels may lie further from one edge or both than is given, and one just inside the true gap may be missed. The edges' error also passes into the formation energies of charged states, and of those with a shallow or localised carrier.", "The remaining notes are on the crystal's structure and ground state.", "Learned potentials relaxed some other structures of this formula and put them higher, and DFT didn't calculate them, so one may still be lower."]}, "run_times": {"this_property": ["Our DFT code, r²SCAN single point, 2 runs: 6 s (10 atoms, 100 k-points) and 94 s (110 atoms, 1 k-point) on 4 vCPUs.", "Our DFT code, r²SCAN single point, 3 runs (110 atoms, 1 k-point): from 22 s (charged cell) to 39 s (spin-polarised) on 16 vCPUs (Intel Xeon), summing to 86 s.", "Our DFT code, HSE06 single point with band energies (10 atoms, 4×4×4 k-mesh, bands at 4 k-points): 15 s on 16 vCPUs (AMD EPYC).", "Our DFT code, r²SCAN single point with band energies (10 atoms, 200 k-points, bands at 4 k-points): 4 s on 4 vCPUs (AMD EPYC).", "Our DFT code, r²SCAN DFPT Γ-point phonons, permittivity and Born charges with their ground state (10 atoms, 100 k-points, further k-points of its own for the field's response): 9 s on 16 vCPUs (AMD EPYC).", "pydefect, finite-size charge corrections, 13 runs: 2 to 3 s each on 4 vCPUs (AMD EPYC), summing to 35 s.", "Its runs, timed or not, include those on the perfect crystal, and any on an element, but not those behind its hull of competing phases."]}}